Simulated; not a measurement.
{"formula": "Rb3La3PuO8", "space_group": "R-3m", "property": "effective masses", "method": {"name": "r²SCAN without spin–orbit coupling or phonons, as the bare bands' conductivity masses, averaged over each edge's carriers at 300 K", "program": "The DFT code and BoltzTraP2 26.3.1"}, "notes": ["A carrier's mass is the harmonic mean over directions.", "The distance to the next band is the least at one k-point, among the states within 0.1 eV of the edge.", "The masses are averaged over magnetic domains.", "A density-of-states mass is that of one band with both spins which would hold as many carriers.", "The moments are held in their order, which a real crystal may have lost at 300 K. Another order, even of nearly the same energy, can halve or double a heavy mass.", "Values are capped at 50 mₑ. A heavier mass is only rough, and the interpolation's noise can make it far too light.", "In reality an actinide's 5f bands are much changed by spin–orbit coupling and by correlation, which are left out, so the figures for any edge that is made of them are only a rough guide.", "Coordinates of k are in the reciprocal axes of the conventional cell.", "The remaining notes are on the crystal's structure and ground state.", "A partly filled 5f shell has several states in r²SCAN, and a calculation can end in one that is up to 0.1 eV per atom above the lowest, with another gap and another ranking of the magnetic orders.", "r²SCAN puts the filled 5f levels of plutonium too high and the empty ones too low, so the real gap may be much wider than r²SCAN's, as it was by 1.5 to 2 eV in our tests of three dioxides.", "r²SCAN can choose the wrong magnetic order, or give one to a crystal that really has none."], "caution": "Some of these results are doubtful; see the notes after them.", "values": {"electron_mass_mₑ": 9.7, "electron_masses_by_direction_mₑ": {"in the ab plane": 6.9, "along c": "over 50"}, "electron_density_of_states_mass_mₑ": 7.6, "effective_density_of_conduction_states_at_300_K_per_cm3": 5.3e+20, "conduction_bottom_at": "zone-boundary point k = (0.5, 0, 0.5)", "distance_to_the_next_conduction_band_of_its_spin_eV": 0.05, "distance_to_the_conduction_bottom_of_the_other_spin_eV": 0.96, "hole_mass_mₑ": 7.1, "hole_masses_by_direction_mₑ": {"in the ab plane": 5.0, "along c": 50}, "hole_density_of_states_mass_mₑ": 4.9, "effective_density_of_valence_states_at_300_K_per_cm3": 2.7e+20, "valence_top_at": "Γ", "distance_to_the_next_valence_band_of_its_spin_eV": 0.01, "distance_to_the_valence_top_of_the_other_spin_eV": 1.82}, "structure": {"cell": {"a": 7.365, "c": 19.737}, "sites": [["Rb", "9d", 0.5, 0, 0.5], ["La", "9e", 0.5, 0, 0], ["Pu", "3a", 0, 0, 0], ["O", "6c", 0, 0, 0.2739], ["O", "18h", 0.1544, 0.8456, 0.0561]], "relaxed_in": "r²SCAN", "starting_structure": "a calculated one from the Alexandria database"}, "ground_state": {"method": "r²SCAN", "program": "dft", "energy_above_hull_meV_per_atom": 24, "magnetic_order": "ferromagnetic", "kind_of_order_is_decided_in_this_method": false}, "notes_on_the_results": {"notes": ["Electrons, whose edge lies at the zone-boundary point k = (0.5, 0, 0.5): 6.91 mₑ in the ab plane and 53 along c, with a harmonic mean of 9.72. Their density-of-states mass, that of one band with both spins which would hold as many carriers as all their valleys do, is 7.60 mₑ. At the edge's own wavevector, the next band of its spin lies 0.24 eV higher. Among the states within 0.1 eV of the edge, that vertical distance falls to about 0.05 eV. The other spin's edge lies about 0.96 eV higher.", "The gap of these bands, 1.27 eV, is well under HSE06's, 3.12, so their edges may be other states than the real ones, or have other shapes.", "The remaining notes are on the crystal's structure and ground state.", "The ground state's moments on plutonium are the spins alone, without the orbital moments that spin–orbit coupling brings. The real moments on plutonium, and their order, may be quite different, or they may vanish.", "The magnetic order is undecided, since the lowest states are too close to rank with confidence.", "The gap depends on the order: in r²SCAN and on the same k-points, another state, with opposed spins and no net moment, has a gap that is 0.09 eV wider.", "A distortion to a lower symmetry shifts atoms by up to 0.01 Å, which is averaged out in the structure that is given."], "on_the_method": {"known_error": "We have no test on magnets or on bands as narrow as its electrons' and holes', whose masses depend strongly on the functional, and whose real carriers often hop as small polarons."}}, "run_times": {"this_property": ["r²SCAN single point with band energies, 5 runs (15 atoms, 5×5×5 k-mesh, spin-polarised): from 31 s (bands at 27 k-points) to 2.5 min (bands at 320 k-points) on 16 vCPUs, summing to 7.1 min.", "BoltzTraP2, band interpolation and Boltzmann transport (15 atoms, 5 bands, 338 irreducible k-points): 4 s on 4 vCPUs (AMD EPYC).", "Together these used 1.9 vCPU-hours."]}}